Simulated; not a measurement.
{"formula": "AgIrVO6", "space_group": "P-31c", "property": "relaxed structure and formation energy", "method": {"name": "r²SCAN", "program": "our DFT code", "known_error": "On oxides and halides in our tests, it missed measured formation enthalpies by 0.07 eV per atom and volumes by 1% on average. Its competing phases and elements may have used any of our builds. Put on one zero, their energies agreed within 0.13 meV per atom in nine of ten, but about one magnetic run in fifty ended in another state."}, "notes": ["A learned potential took the relaxation's first steps, and DFT finished it. No distortion of lower symmetry was looked for, except any that an order of spins or orbitals brings, so the crystal may be unstable against one.", "The values with spin–orbit coupling rest on a further run, with no atom moved and the spins started along c. All the others leave it out. In our tests on six compounds, our DFT code and VASP differed by 0.01 eV per atom on average in the coupling's effect on the formation energy.", "The hull is built from a list of measured and predicted phases of these elements, in the same method. Most of those were relaxed by a learned potential and then loosely by DFT, which in a few left the potential's cell as it was.", "In our tests the cohesive energies of 22 transition metals missed by 0.4 eV per atom on average, and a compound carries its elements' errors in proportion.", "The formation energy is relative to fcc Ag, fcc Ir, bcc V and O₂ molecules.", "Our list of phases has no other structure of this formula, so none was compared.", "Without a U, r²SCAN can turn an insulating oxide or halide with moments into a metal.", "The magnetic orders were compared without spin–orbit coupling, which is strong on Ir, and can change which is lowest.", "r²SCAN can give a metal moments that are too large, or that the real one lacks, and can choose the wrong order."], "caution": "Some of these results are doubtful; see the notes after them.", "values": {"formation_energy_eV_per_atom": -1.247, "energy_above_hull_meV_per_atom": 102, "cohesive_energy_eV_per_atom": 4.77, "band_gap_eV": 0.0, "states_at_fermi_level_per_eV_per_atom": 0.21, "unenhanced_sommerfeld_coefficient_mJ_per_K2_per_mol_of_atoms": 0.5, "density_g_per_cm3": 7.09, "volume_Å3_per_atom": 11.63, "magnetic_order": "antiferromagnetic", "kind_of_order_is_decided_in_this_method": true, "net_moment_μB_per_formula_unit": 0.0, "formation_energy_with_spin_orbit_eV_per_atom": -1.26, "band_gap_with_spin_orbit_eV": 0.0, "states_at_fermi_level_with_spin_orbit_per_eV_per_atom": 0.25, "dimensions_of_bonding": 3, "is_polar": false, "nearest_neighbours_Å": {"V–O": 1.88, "Ir–O": 1.93, "Ag–O": 2.31}, "neighbours": {"Ag": "6 O at 2.31 Å [AgO₆ octahedron]", "Ir": "6 O at 1.93 Å [IrO₆ octahedron, angles 79 to 95°]", "V": "6 O at 1.88 Å [VO₆ octahedron, angles 81 to 95°]", "O": "1 V at 1.88 Å, 1 Ir at 1.93 Å (V–O–Ir 100°) and 1 Ag at 2.31 Å"}, "shortest_distances_of_other_pairs_Å": {"Ir–V": 2.92, "Ag–Ir": 3.76, "Ag–V": 3.76}, "lowest_mixture_of_other_formulas": [{"formula": "AgVO3", "space_group": "Cm", "share_of_atoms": 0.556, "formation_energy_eV_per_atom": -1.854, "structure_is_from": "the Materials Project"}, {"formula": "IrO2", "space_group": "P4_2/mnm", "share_of_atoms": 0.333, "formation_energy_eV_per_atom": -0.949, "structure_is_from": "the Materials Project"}, {"formula": "O2", "space_group": "C2/m", "share_of_atoms": 0.111, "formation_energy_eV_per_atom": -0.028, "structure_is_from": "the Materials Project"}], "energy_above_that_mixture_meV_per_atom": 102}, "structure": {"cell": {"a": 5.063, "c": 9.435}, "sites": [["Ag", "2b", 0, 0, 0], ["Ir", "2c", "1/3", "2/3", 0.25], ["V", "2d", "2/3", "1/3", 0.25], ["O", "12i", 0.0072, 0.3778, 0.6395]], "relaxed_in": "r²SCAN", "before_relaxation": {"source": "a calculated one from the Alexandria database", "space_group": "P-31c", "cell": {"a": 5.152, "c": 9.545}, "sites": [["Ag", "2b", 0, 0, 0], ["Ir", "2c", "1/3", "2/3", 0.25], ["V", "2d", "2/3", "1/3", 0.25], ["O", "12i", 0.0066, 0.3776, 0.6399]]}}, "notes_on_the_results": {"notes": ["The states at the Fermi level are averaged over about 0.1 eV. Its bands overlap so little that this average may be what gives it most of them, so they and the Sommerfeld coefficient are only rough.", "Through its 6 O, Ag shares corners with 6 Ir and 6 V. Through its 6 O, Ir shares edges with 3 V, and corners with 6 Ag. Through its 6 O, V shares edges with 3 Ir, and corners with 6 Ag.", "In its magnetic order, a distortion shifts atoms by up to 0.03 Å, which is averaged out in the structure that is given.", "It has no gap, as the valence and conduction bands overlap, by at least 0.07 eV.", "With spin–orbit coupling it has no gap, as the valence and conduction bands overlap by at least 0.03 eV. Without it there is none, as they overlap by at least 0.07 eV. The two overlaps come from different k-points, so a change in them needn't all be the coupling's."]}, "run_times": {"relaxation_and_ground_state": ["The learned potential PET-OMat, first guess at the structure, which DFT may not use (18 atoms): 12 s on 4 vCPUs (AMD EPYC).", "Our DFT code, r²SCAN single point, 8 runs (18 atoms): from 11 s (144 k-points, light settings) to 28 s (144 k-points, spin-polarised, light settings) on 4 vCPUs (Intel Xeon), summing to 2.5 min.", "Our DFT code, r²SCAN single point, 13 runs (spin-polarised): from 6 s (18 atoms, 144 k-points, light settings) to 3.1 min (36 atoms, 300 k-points) on 16 vCPUs, summing to 5.8 min.", "Our DFT code, r²SCAN relaxation, 2 runs (spin-polarised, 7 steps): 18 s (18 atoms, 256 k-points) and 55 s (36 atoms, 90 k-points) on 16 vCPUs (AMD EPYC).", "Our DFT code, r²SCAN single point with band energies, 3 runs (36 atoms, 300 k-points, spin-polarised): from 51 s (bands at 30 k-points) to 1.8 min (bands at 189 k-points) on 16 vCPUs (AMD EPYC), summing to 4.2 min.", "Our DFT code, r²SCAN single point with density of states (36 atoms, 54 k-points, 432-point k-mesh for the density of states, spin-polarised): 2.6 min on 16 vCPUs (Intel Xeon).", "Our DFT code, r²SCAN+SOC single point with density of states (36 atoms, 54 k-points, 432-point k-mesh for the density of states): 12 min on 16 vCPUs (AMD EPYC).", "Our DFT code, r²SCAN+SOC single point with band energies (36 atoms, 54 k-points, bands at 16 k-points): 65 s on 16 vCPUs (AMD EPYC).", "Together these used 7.3 vCPU-hours."]}}